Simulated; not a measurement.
{"formula": "La2PdPtCu", "space_group": "P2_1/m", "property": "Bader charges", "method": {"name": "r²SCAN, with Bader's analysis of the density", "program": "our DFT code", "known_error": "In our tests on over 100 crystals, our DFT code's and VASP's mean charges of an element differed by 0.01 e in the median, and by about 0.3 e at most, in perchlorates, where our DFT code's match a calculation with all the electrons."}, "notes": ["A Bader charge is not an oxidation state: in a salt it's usually smaller, and in an alloy it also counts how the atoms share the space.", "Our own script averages the atoms' charges, and gives any maximum of the density on a bond between two like atoms of a non-metal or metalloid to those atoms.", "Electrons between the atoms, as in an electride, count as an atom's unless the density has a maximum there.", "The values leave out spin–orbit coupling."], "structure": {"cell": {"a": 7.307, "b": 4.296, "c": 7.89, "beta": 112.35}, "sites": [["La", "2e", 0.0386, 0.25, 0.1976], ["La", "2e", 0.6124, 0.25, 0.3462], ["Pd", "2e", 0.0938, 0.25, 0.6111], ["Pt", "2e", 0.6799, 0.25, 0.8354], ["Cu", "2e", 0.3682, 0.25, 0.9471]], "relaxed_in": "r²SCAN", "starting_structure": "a calculated one from the Alexandria database"}, "values": {"mean_charges_e": {"La": 1.45, "Pd": -1.05, "Pt": -1.62, "Cu": -0.22}, "mean_basin_volumes_Å3": {"La": 22.5, "Pd": 23.2, "Pt": 30.0, "Cu": 16.4}}, "ground_state": {"method": "r²SCAN", "program": "our DFT code", "energy_above_hull_meV_per_atom": 92, "magnetic_order": "none"}, "run_times": {"this_property": ["Our DFT code, r²SCAN single point with Bader charges (10 atoms, 384 k-points): 16 s on 16 vCPUs (AMD EPYC)."]}}